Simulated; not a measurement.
{"property": "formation energy and charge levels of a defect in a 2D semiconductor or insulator", "host": "monolayer InSe (GaSe type)", "formula": "InSe", "defect": "an adatom of Ga", "symbol": "Ga_ad", "series": ["Adatoms on monolayer InSe, with what is put in changing", "Monolayers with Ga as an adatom, with the host changing"], "method": "Plane-wave PAW DFT in our DFT code, on a free-standing monolayer that repeats only in its plane, with no symmetry and no vibrations. r²SCAN+rVV10 made 89 rough relaxations in a cell of 36 sites at one k-point, from different sites, remade bonds, random moves and net spins, and from the lowest neutral shapes among 120 relaxations in a learned potential. The search had no starts from the learned potential PET-MAD. In 3,051 other cases its starts gave a neutral form over 0.1 eV (4% of a typical gap) below the other first starts' in 1.0%, and such a form of another defect in 2.4%. That test covered only neutral states. r²SCAN+rVV10 relaxed the lowest few at each charge in the main cell of 144 sites at Γ, and HSE06, which has no dispersion here, relaxed the lowest few of those, and each charge's shape at the next. r²SCAN+rVV10 also tried HSE06's lowest. rev-vdW-DF2 relaxed only r²SCAN+rVV10's lowest, or failing that HSE06's. Each of these three functionals has its own lattice, which is held. Forces were brought under 0.025 eV/Å. The charges from −2 to +2 were tried. The screened hybrid is a single point on HSE06's structure. It is r²SCAN with a share of exact exchange that follows the sheet's calculated screening, from 14% at short range to 100% at long range. Spin–orbit coupling is only in the values that name it, which are single points with any moment along the normal. Each listed charge's lowest state in the main cell was tested by our DFT code's search for lower electronic states. A charged cell is corrected to a lone defect by our own form of the dielectric-slab correction (after Komsa and others, Phys. Rev. X 4, 031044), with r²SCAN+rVV10's static polarisabilities and the far atoms' potentials.", "lab_check_and_known_error": "This kind missed its lab check for levels, sites and ionisation energies, and passed it for the type of doping. The levels were measured by tunnelling in Mo and W dichalcogenides on substrates, while these sheets are free, and are themselves uncertain by 0.1 to 0.35 eV. With spin–orbit shifts added, HSE06's one-electron levels missed 21 measured depths by 0.30 eV on average (14% of the gap, against a mark of 10%), mostly by being shallower, and ordered 87% of clearly different pairs rightly. Its charge transition levels missed 12 by 0.29 eV (15%), the screened hybrid's by 0.27 (14%), and both ordered only 55% rightly. HSE06 had the measured type of doping in 24 of 26 cases, and the site, shape or spin in 10 of 14, some of them measured on thicker crystals, and two hosts' ionisation energies missed by 3% on average. Before doubtful measurements were set aside those were 25 of 29, 10 of 15 and, for three hosts, 6%. No formation energy was checked against a measurement. In r²SCAN+rVV10, and mostly in Mo and W dichalcogenides, a cell about twice as large moved formation energies and levels by 0.02 eV on average (under 1% of the mean energy or gap), though a shallow carrier's can move by 0.2. In that functional VASP repeated 49 formation energies to 0.02 eV on average (0.7% of their mean size), and 99 levels to under 0.01 eV (0.3% of the gap). In 59 cases from across this kind, a search with three times the starts found an HSE06 state that was over 0.1 eV lower (4% of a typical gap) at 10 of 195 charges, by up to 0.85 eV, though at none in a Mo or W dichalcogenide.", "definitions": "A defect counts as named while its guests stay near their sites and no other atom leaves its own by most of a bond. Other defects of the same atoms, such as swaps, weren't searched in full. Charge transition levels are thermodynamic, between the lowest shapes and spins found at each charge, and include the weakly screened energy of charging a sheet in vacuum. Of the band gaps, only the screened hybrid's and G₀W₀'s have that energy too, so a level just beyond another method's edge (a negative depth) can be inside a free sheet's gap. The screened hybrid's depths can be a few tenths of an eV too large, as its gap is mostly wider than G₀W₀'s and lacks spin–orbit coupling. A substrate or a dielectric would narrow the gap, and make donors and acceptors shallower. A carrier spreads over the cell if its mean weight on the outer half of the atoms is over 60% of that on all. A charge that is only such a carrier isn't counted, and a method that doesn't hold a charge has no value for its levels. A defect that is positive at mid-gap acts as a donor, and one that is negative as an acceptor, while a neutral one may still be a deep trap. There two charges are given where a level lies within 0.1 eV, and a neutral defect's spread carrier counts as given up. The screening length is 2π times the in-plane polarisability. One-electron levels are Kohn–Sham eigenvalues above that method's valence band, aligned by the far atoms with no charge correction. They're among the ten bands on either side of the last filled one, less those that spread over the cell. Without spin or spin–orbit coupling each holds two electrons. HSE06's solid reservoirs have r²SCAN+rVV10's cells, which are scaled to its own minimum unless they hold layers, chains or molecules. In a limit that is rich in one of the host's elements, the monolayer sets the other's, and no further compound is considered. A method in which the monolayer is unstable against its elements has no such limits. Heights count from the bent sheet, and nearest atoms are in Å from the defect's middle, with z along the normal. Moments are Hirshfeld's. A small v is a vacancy.", "notes": ["At the charge +2, r²SCAN+rVV10 didn't hold a further hole at the defect.", "In r²SCAN+rVV10 the level to the charge -2 lies well inside the conduction band, and isn't listed."], "host_values": {"lattice_constants_Å": {"HSE06": [4.039], "r²SCAN+rVV10": [4.007], "rev-vdW-DF2": [4.049]}, "bonds_in_HSE06_Å": {"In–Se": [2.65], "In–In": [2.8]}, "band_gap_eV": {"HSE06": 2.27, "screened hybrid": 3.18, "r²SCAN+rVV10": 2.07, "rev-vdW-DF2": 1.46, "r²SCAN+rVV10 with spin–orbit coupling": 2.05, "G₀W₀ from r²SCAN, on HSE06's structure": 3.02}, "valence_band_from_the_vacuum_eV": {"HSE06": -6.43, "screened hybrid": -6.95, "r²SCAN+rVV10": -6.27, "rev-vdW-DF2": -6.16, "r²SCAN+rVV10 with spin–orbit coupling": -6.24}, "static_screening_length_in_r²SCAN+rVV10_Å": 40.1, "carriers_trapped_by_the_perfect_sheet": {"about": "In the same cells and methods, the sheet with no defect was searched for a pair of holes or of electrons that traps itself, from joined atoms and broken bonds, and in HSE06 for a single carrier, from a few distortions. A positive depth means that they are lower trapped than in the band, and a negative one that the state is metastable. No barrier to trapping was calculated, and none of this was checked against a measurement.", "states": [{"carriers": "a hole", "structure_in_HSE06": "No bond is made or broken. The largest moment is 0.09 μB, on Se.", "transition": "(+1/0)", "above_the_valence_band_eV": {"HSE06": -0.24, "screened hybrid": 0.2}}, {"carriers": "two holes", "structure_in_HSE06": "One In lies 1.09 Å outwards from a site of In, with 3 Se at 2.52 Å. One In lies 1.09 Å outwards from a site of In, with 3 Se at 2.52 Å. Those two sites are 2.80 Å apart, one above the other.", "transition": "(+2/0)", "above_the_valence_band_eV": {"HSE06": -0.41, "screened hybrid": -0.05, "r²SCAN+rVV10": -0.74}}]}, "formation_energy_eV_per_formula_unit": {"HSE06": -1.29, "r²SCAN+rVV10": -1.2, "rev-vdW-DF2": -0.89}}, "formation_energy_when_neutral_eV": {"caution": "Some of these results are doubtful; see the notes after them.", "from solid Ga (Cmce)": {"HSE06": 1.55, "r²SCAN+rVV10": 1.77, "rev-vdW-DF2": 0.95}, "notes_on_the_results": {"caution": ["A carrier spreads over the cell, so this value depends on the cell's size. In r²SCAN+rVV10 it moves by +0.33 eV from Γ to the zone's boundary."]}}, "energy_released_as_the_free_neutral_atom_joins_the_sheet_eV": {"HSE06": 1.09, "r²SCAN+rVV10": 1.26, "rev-vdW-DF2": 1.71}, "charge_with_the_Fermi_level_at_mid_gap": {"HSE06": "+1", "screened hybrid": "+1", "r²SCAN+rVV10": "+1", "rev-vdW-DF2": "+1"}, "charges_stable_within_the_gap": {"HSE06": [1, 0], "screened hybrid": [1, 0, -1]}, "charge_transition_levels": [{"transition": "(+1/0)", "caution": "Some of these results are doubtful; see the notes after them.", "from_the_vacuum_eV": {"HSE06": -4.54, "screened hybrid": -4.51, "r²SCAN+rVV10": -4.56, "rev-vdW-DF2": -5.04, "r²SCAN+rVV10 with spin–orbit coupling": -4.55}, "above_the_valence_band_eV": {"HSE06": 1.89, "screened hybrid": 2.44, "r²SCAN+rVV10": 1.71, "rev-vdW-DF2": 1.12, "r²SCAN+rVV10 with spin–orbit coupling": 1.69}, "below_the_conduction_band_eV": {"HSE06": 0.37, "screened hybrid": 0.74, "r²SCAN+rVV10": 0.36, "rev-vdW-DF2": 0.34, "r²SCAN+rVV10 with spin–orbit coupling": 0.36}, "notes_on_the_results": {"caution": ["A carrier spreads over the cell, so this is a shallow, band-like level whose depth is mostly set by the cell's size, above all in the screened hybrid. In r²SCAN+rVV10 it moves by +0.33 eV from Γ to the zone's boundary."]}}, {"transition": "(0/-1)", "caution": "Some of these results are doubtful; see the notes after them.", "from_the_vacuum_eV": {"HSE06": -4.03, "screened hybrid": -4.18, "r²SCAN+rVV10": -4.12, "rev-vdW-DF2": -3.97, "r²SCAN+rVV10 with spin–orbit coupling": -4.12}, "above_the_valence_band_eV": {"HSE06": 2.41, "screened hybrid": 2.76, "r²SCAN+rVV10": 2.15, "rev-vdW-DF2": 2.19, "r²SCAN+rVV10 with spin–orbit coupling": 2.12}, "below_the_conduction_band_eV": {"HSE06": -0.14, "screened hybrid": 0.42, "r²SCAN+rVV10": -0.08, "rev-vdW-DF2": -0.73, "r²SCAN+rVV10 with spin–orbit coupling": -0.07}, "notes_on_the_results": {"caution": ["A carrier spreads over the cell at one of the two charges, so this value depends on the cell's size. In r²SCAN+rVV10 it moves by -0.31 eV from Γ to the zone's boundary."]}}], "agreement_of_the_methods": "HSE06, r²SCAN+rVV10 and rev-vdW-DF2 agree on the sign of the formation energy from the elements, and span 0.82 eV, or 46% of the largest. HSE06, screened hybrid, r²SCAN+rVV10 and rev-vdW-DF2 agree on its charge at mid-gap. From the vacuum, the 4 functionals' (+1/0) levels span 0.53 eV, or 23% of HSE06's gap. From the vacuum, the 4 functionals' (0/-1) levels span 0.21 eV, or 9% of HSE06's gap.", "states": [{"charge": 1, "method": "HSE06", "net_spin_μB": 0, "structure": "One Ga lies 1.93 Å beyond the sheet's outer plane of atoms, in line with a site of In along the normal, with 3 Se at 2.99 Å and 1 In at 3.40 Å.", "Bader_charges_e": ["Ga +0.67"], "one_electron_levels_in_the_gap_eV": {"HSE06": [], "r²SCAN+rVV10 with spin–orbit coupling": []}, "charge_correction_eV": 0.75, "nearest_atoms": ["Ga 0.00 0.00 4.49", "Se 0.00 2.25 2.53", "Se 1.95 -1.13 2.53", "Se -1.95 -1.13 2.53", "In 0.00 0.00 1.09"], "next_states_found": [{"higher_by_eV": {"HSE06": 0.01}, "net_spin_μB": 0, "structure": "One Ga lies 1.83 Å beyond the sheet's outer plane of atoms, in a hollow, with 3 Se at 2.95 (×2) and 2.96 Å."}]}, {"charge": 0, "method": "HSE06", "net_spin_μB": 1, "structure": "One Ga lies 1.89 Å beyond the sheet's outer plane of atoms, in line with a site of In along the normal, with 3 Se at 2.96 Å and 1 In at 3.36 Å.", "Bader_charges_e": ["Ga +0.63"], "electrons_spread_over_the_cell": 1, "one_electron_levels_in_the_gap_eV": {"HSE06": [], "r²SCAN+rVV10 with spin–orbit coupling": []}, "nearest_atoms": ["Ga 0.00 0.00 4.44", "Se 1.94 -1.12 2.52", "Se -0.01 2.25 2.52", "Se -1.96 -1.12 2.52", "In -0.01 0.00 1.07"], "next_states_found": [{"higher_by_eV": {"HSE06": 0.02}, "net_spin_μB": 1, "structure": "One Ga lies 1.81 Å beyond the sheet's outer plane of atoms, in a hollow, with 3 Se at 2.94 Å."}, {"higher_by_eV": {"HSE06": 0.16}, "net_spin_μB": 1, "structure": "One Ga lies 1.94 Å beyond the sheet's outer plane of atoms, in a hollow, with 3 Se at 2.82 and 2.99 (×2) Å."}]}, {"charge": -1, "method": "HSE06", "net_spin_μB": 0, "structure": "One Se lies 0.82 Å outwards and 0.73 Å sideways from a site of Se, with 2 In at 2.61 and 2.67 Å and 1 Ga at 2.67 Å. From it, that site's other neighbours are 1 In at 3.69 Å. One Ga lies 1.99 Å beyond the sheet's outer plane of atoms, bridging two atoms, with 2 Se at 2.67 and 2.83 Å. Of the host's atoms, these have drawn together: In–In from 4.04 to 2.91 Å. Of the host's atoms, these have drawn apart: In–Se from 2.65 to 3.20 Å.", "Bader_charges_e": ["Se -0.84", "Ga +0.54"], "one_electron_levels_in_the_gap_eV": {"HSE06": ["0.09: filled, 65% on Se, 34% on In", "0.32: filled, 59% on Se, 24% on In, 17% on Ga", "1.25: filled, 56% on In, 38% on Se, 6% on Ga"], "r²SCAN+rVV10 with spin–orbit coupling": ["0.04 (×2): filled", "0.10 (×2): filled", "0.37 (×2): filled", "1.22 (×2): filled"]}, "charge_correction_eV": 0.66, "nearest_atoms": ["Se 1.11 0.44 3.53", "Ga -1.11 -0.44 4.70", "In 0.52 2.12 1.53", "In 1.58 -1.35 1.68", "In 3.42 2.27 1.30", "Se -2.28 0.93 2.52", "Se -0.49 -2.73 2.66", "In -2.45 -1.43 1.39", "Se 5.49 1.01 2.58", "Se -0.22 4.43 2.71", "Se 3.69 -2.60 2.70"]}], "lowest_neutral_shapes_of_the_search": [{"method": "r²SCAN+rVV10, roughly, in the small cell", "above_the_lowest_eV": 0.0, "net_spin_μB": 1, "structure": "One Ga lies 1.82 Å beyond the sheet's outer plane of atoms, in a hollow, with 3 Se at 2.84 and 2.89 (×2) Å."}, {"method": "r²SCAN+rVV10, roughly, in the small cell", "above_the_lowest_eV": 0.02, "net_spin_μB": 1, "structure": "One Ga lies 1.87 Å beyond the sheet's outer plane of atoms, in a hollow, with 3 Se at 2.90 (×2) and 2.92 Å."}, {"method": "r²SCAN+rVV10, roughly, in the small cell", "above_the_lowest_eV": 0.08, "net_spin_μB": 1, "structure": "One Ga lies 1.94 Å beyond the sheet's outer plane of atoms, in line with a site of In along the normal, with 2 Se at 2.85 Å and 1 In at 3.34 Å."}], "run_times": ["r²SCAN+rVV10 single point in our DFT code (36 atoms): 12 s on 4 vCPUs (AMD EPYC).", "r²SCAN+rVV10 rough relaxations of the search, up to eight in turn, in our DFT code, 17 runs (37 atoms): 58 to 5,549 s each on 4 vCPUs (AMD EPYC 9755).", "relaxations with a learned potential, and not DFT (37 atoms): 5 s on one shared H100.", "r²SCAN+rVV10 single point in our DFT code, 5 runs (144 to 145 atoms): 79 to 350 s each on 16 vCPUs (AMD EPYC, AMD EPYC 9755).", "r²SCAN+rVV10 relaxation in our DFT code, 13 runs (145 atoms): 248 to 6,325 s each on 16 vCPUs (AMD EPYC 9755, Intel Xeon 6975P-C).", "HSE06 single point in our DFT code (144 atoms): 15 s on one H200.", "HSE06 relaxation in our DFT code, 10 runs (145 atoms): 16 to 38 s each on one H100.", "HSE06 search for a lower electronic state in our DFT code, 5 runs (145 atoms): 48 to 65 s each on one H100.", "r²SCAN+rVV10 search for a lower electronic state in our DFT code, 4 runs (145 atoms): 505 to 891 s each on 16 vCPUs (AMD EPYC 9755).", "screened hybrid single point in our DFT code (144 atoms): 53 s on one H200.", "screened hybrid single point with a search for a lower electronic state in our DFT code, 3 runs (145 atoms): 78 to 170 s each on one H100.", "rev-vdW-DF2 single point in our DFT code (144 atoms): 48 s on 16 vCPUs (AMD EPYC).", "rev-vdW-DF2 relaxation with a search for a lower electronic state in our DFT code, 3 runs (145 atoms): 216 to 594 s each on 16 vCPUs (AMD EPYC 9755, Intel Xeon 6975P-C).", "r²SCAN+rVV10 spin–orbit single point in our DFT code (144 atoms): 18 s on one H200.", "r²SCAN+rVV10 spin–orbit single point with a search for a lower electronic state in our DFT code, 3 runs (145 atoms): 19 to 56 s each on one H100.", "r²SCAN+rVV10 search for a lower electronic state in our DFT code, in which at least one calculation stopped for want of memory (145 atoms): 386 s on 16 vCPUs (AMD EPYC 9755).", "r²SCAN+rVV10 search for a lower electronic state in our DFT code (145 atoms): 17 s on one H100."]}